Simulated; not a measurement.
{"formula": "Sr2Ti2As2OF2", "space_group": "I4/mmm", "property": "surface energy and band edges", "of": {"face": "(1 0 1)", "terminations": ["As, with Ti at 0.36 Å beneath it as cut", "F, with Sr at 0.29 Å beneath it as cut"]}, "method": {"name": "r²SCAN on a slab", "program": "dft", "known_error": "Magnets with a gap are untested, and on ten faces of other crystals ionisation energies were on average 0.8 eV too low in r²SCAN and 0.4 eV off in HSE06, and up to 1.7 and 1.1 too low."}, "notes": ["Those differ slightly, which adds to the error of any difference between the runs, and can by itself fail a check.", "The slab was started in the crystal's magnetic order, and no other was tried at the face.", "The band edges given are the crystal's own.", "The surface stress is rough: in our test on one face of a metal, it went from 0.8 to 1.9 N/m with the mesh and the thickness.", "The moments are sizes, for each element's outermost atoms, however deep those lie. Each is within a sphere whose radius is about 0.4 of its atom's shortest bond, so a change in that bond at the face changes the value by that alone.", "The cut breaks 9.9 Sr–As (3.31 to 3.32 Å), 5.0 Sr–F (2.47 Å), 5.0 Ti–As (2.69 to 2.72 Å), 5.0 Ti–Ti (2.82 to 2.90 Å) and 2.5 Ti–O (2.02 Å) bonds per nm², for the two new faces together.", "The slab's two sides differ, so its energy and stress are their means, and any pair of numbers is in the order of the terminations.", "The slab's atoms weren't shaken in DFT, so any distortion that orders the orbitals at the face may have been missed. In our tests with a U on six faces whose ions have a choice of orbitals, shaking lowered two surface energies, by 12 and 23%.", "The slab is bare and stoichiometric. A learned potential (PET-OMat) chose its cut and starting positions, from which r²SCAN relaxed it, with its middle held. A reconstruction may have been missed.", "The remaining notes are on the crystal's structure and ground state.", "r²SCAN can choose the wrong magnetic order, or give one to a crystal that really has none."], "caution": "Some of these results are doubtful; see the notes after them.", "structure": {"cell": {"a": 4.048, "c": 19.511}, "sites": [["Sr", "4e", 0, 0, 0.1774], ["Ti", "4c", 0, 0.5, 0], ["As", "4e", 0, 0, 0.4081], ["O", "2a", 0, 0, 0], ["F", "4d", 0, 0.5, 0.25]], "relaxed_in": "r²SCAN", "starting_structure": "a calculated one from the Materials Project", "slab": {"atoms": 108, "thickness_A": 23.8, "surface_cell": {"a": 8.1, "b": 10.17, "gamma": 78.5}}}, "values": {"mean_surface_energy_J_per_m2": 1.1, "ionisation_energy_eV": [4.64, 2.32], "electron_affinity_eV": [4.39, 2.07], "work_function_eV": [4.37, 2.05], "mean_tensile_surface_stress_averaged_over_directions_N_per_m": 0.5, "outer_atoms_move_out_from_slab_middle_A": [{"As": {"least": -0.08, "greatest": 0.16}}, {"F": -0.02}], "moment_within_spheres_of_topmost_atoms_μB": [{"Ti": 0.18}, {"Ti": 0.76}], "their_moment_within_spheres_in_the_crystal_μB": [{"Ti": 0.46}, {"Ti": 0.46}]}, "ground_state": {"method": "r²SCAN", "program": "dft", "energy_above_hull_meV_per_atom": 0, "magnetic_order": "antiferromagnetic"}, "notes_on_the_results": {"notes": ["Relaxing forms new As–As bonds of 2.47 Å.", "The slab has no gap. That may be because its faces have states of their own or charge passes between them, but also because its d or f electrons have filled other orbitals than in the crystal, so all its values are doubtful.", "A calculation of the band edges in HSE06 failed.", "The surface stress isn't converged with thickness: a thinner slab gives 0.8 N/m.", "Another cut of this face gives 1.06 J/m², as the mean of its two sides.", "The remaining notes are on the crystal's structure and ground state.", "In its magnetic order, a distortion shifts atoms by up to 0.03 Å, which is averaged out in the structure that is given.", "Without a U, the gap in r²SCAN of a compound with moments on an open d shell can be several times too narrow."]}, "run_times": {"this_property": ["The learned potential PET-OMat, first guess at the structure, which DFT may not use (36 atoms): 9 s on 4 vCPUs (AMD EPYC).", "The learned potential PET-OMat, screening and relaxations of candidate slabs, 5 runs: from 41 s (at most 96 atoms, 1 face) to 2.8 min (at most 96 atoms, 6 faces) on 16 vCPUs (AMD EPYC), summing to 7.8 min.", "r²SCAN single point, 16 runs (spin-polarised): from 31 s (36 atoms, 4×4×4 k-mesh) to 12 min (108 atoms, 12 k-points, cell with vacuum) on 16 vCPUs (AMD EPYC), summing to 71 min.", "r²SCAN single point, 4 runs (108 atoms, spin-polarised, cell with vacuum): from 13 min to 65 min (both of those: 42 k-points) on 32 vCPUs, summing to 2.0 h.", "r²SCAN relaxation in a fixed cell, 6 runs (spin-polarised, cell with vacuum): from 5.0 min (72 atoms, 6 k-points, 7 steps) to 15 min (72 atoms, 9 k-points, 9 steps) on 16 vCPUs, summing to 58 min.", "r²SCAN relaxation in a fixed cell (108 atoms, 20 k-points, spin-polarised, cell with vacuum, 17 steps): 33 min on 32 vCPUs (AMD EPYC).", "r²SCAN single point with band energies, 4 runs (spin-polarised): from 12 s (36 atoms, 12 k-points, bands at 1 k-point) to 15 min (108 atoms, 12 k-points, bands at 17 k-points, cell with vacuum) on 16 vCPUs (AMD EPYC), summing to 30 min.", "HSE06 single point with band energies, 3 runs (36 atoms, 12 k-points, spin-polarised): from 97 s (bands at 4 k-points) to 2.2 min (bands at 11 k-points) on 32 vCPUs (AMD EPYC), summing to 5.9 min.", "PBEsol+U single point, 2 runs (36 atoms, 9 k-points, spin-polarised): 36 to 73 s each on 4 vCPUs (AMD EPYC).", "PBEsol+U search for the lowest filling of the orbitals (36 atoms, 9 k-points, spin-polarised, light settings): 7.5 min on 16 vCPUs (AMD EPYC).", "HSE06 single point with band energies (36 atoms, 12 k-points, bands at 4 k-points, spin-polarised): 11 min on 32 vCPUs (AMD EPYC).", "HSE06 single point, unfinished, 3 runs (72 atoms, spin-polarised, cell with vacuum): from 5.0 h (4 k-points) to 5.0 h (6 k-points) on 32 vCPUs (AMD EPYC), summing to 15 h.", "r²SCAN single point, 3 runs (spin-polarised, cell with vacuum): from 14 min (72 atoms, 12 k-points) to 74 min (72 atoms, 49 k-points) on 16 vCPUs (AMD EPYC), summing to 2.3 h.", "r²SCAN single point, 2 runs (108 atoms, 49 k-points, spin-polarised, cell with vacuum): 56 min to 1.7 h each on 32 vCPUs (AMD EPYC).", "r²SCAN relaxation in a fixed cell, 2 runs (72 atoms, spin-polarised, cell with vacuum): 26 min (9 k-points, 6 steps) and 61 min (25 k-points, 4 steps) on 16 vCPUs (AMD EPYC).", "r²SCAN relaxation in a fixed cell (108 atoms, 25 k-points, spin-polarised, cell with vacuum, 6 steps): 2.1 h on 32 vCPUs (AMD EPYC).", "r²SCAN single point with band energies (108 atoms, 49 k-points, bands at 13 k-points, spin-polarised, cell with vacuum): 93 min on 32 vCPUs (AMD EPYC).", "Together these used 879 vCPU-hours.", "These runs were for 4 cuts of its faces together."]}}